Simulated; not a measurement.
{"formula": "NaPdH2F8", "space_group": "P-1", "property": "Bader charges", "method": {"name": "r²SCAN+rVV10, with Bader's analysis of the density", "program": "our DFT code", "known_error": "In our tests on over 100 crystals, our DFT code's and VASP's mean charges of an element differed by 0.01 e in the median, and by about 0.3 e at most, in perchlorates, where our DFT code's match a calculation with all the electrons."}, "notes": ["Sites are numbered by element in the order of the structure's list, and are given only where an element's atoms differ by 0.05 e or more.", "A Bader charge is not an oxidation state: in a salt it's usually smaller, and in an alloy it also counts how the atoms share the space.", "Our own script averages the atoms' charges, and gives any maximum of the density on a bond between two like atoms of a non-metal or metalloid to those atoms.", "The remaining notes are on the crystal's structure and ground state.", "Without a U, the gap in r²SCAN+rVV10 of a compound with moments on an open d shell can be several times too narrow.", "r²SCAN+rVV10 can choose the wrong magnetic order, or give one to a crystal that really has none."], "caution": "The crystal's structure or ground state is in some doubt; see the notes after the results.", "structure": {"cell": {"a": 4.615, "b": 4.805, "c": 6.698, "alpha": 95.31, "beta": 91.25, "gamma": 107.61}, "sites": [["Na", "1a", 0, 0, 0], ["Pd", "1b", 0, 0, 0.5], ["H", "2i", 0.2829, 0.5607, 0.8331], ["F", "2i", 0.2339, 0.2174, 0.31], ["F", "2i", 0.2417, 0.2368, 0.725], ["F", "2i", 0.2406, 0.7529, 0.4925], ["F", "2i", 0.2989, 0.7048, 0.9432]], "relaxed_in": "r²SCAN+rVV10", "starting_structure": "a calculated one from the Alexandria database"}, "values": {"mean_charges_e": {"Na": 0.92, "Pd": 2.08, "H": 0.75, "F": -0.56}, "charges_of_unlike_sites_e": {"F1": -0.49, "F2": -0.57, "F3": -0.42, "F4": -0.76}, "mean_basin_volumes_Å3": {"Na": 8.5, "Pd": 9.6, "H": 1.1, "F": 15.1}}, "ground_state": {"method": "r²SCAN+rVV10", "program": "our DFT code", "energy_above_hull_meV_per_atom": 22, "magnetic_order": "ferromagnetic", "kind_of_order_is_decided_in_this_method": false}, "notes_on_the_results": {"notes": ["The remaining notes are on the crystal's structure and ground state.", "The magnetic order is undecided, since the lowest states are too close to rank with confidence."]}, "run_times": {"this_property": ["Our DFT code, r²SCAN+rVV10 single point with Bader charges (12 atoms, 320 k-points, spin-polarised): 52 s on 16 vCPUs (Intel Xeon)."]}}